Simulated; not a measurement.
{"formula": "BiScSe3", "space_group": "R3m", "property": "Seebeck coefficient against doping and temperature", "of": {"carriers": "electrons"}, "method": {"name": "Boltzmann equation at a constant relaxation time, on HSE06's bands with spin–orbit coupling, as our own script fitted them to its levels and r²SCAN's", "program": "The DFT code and BoltzTraP2 26.3.1", "known_error": "In our tests on 16 doped crystals with gaps under 1 eV in r²SCAN, it missed 66 measured coefficients by 20 μV/K in the median, and nine in ten by under 70. Our checks add no k-points between the lines that a note describes, so a value can occasionally be off by several times what they show, above all where many bands cross near an edge, as in a supercell."}, "notes": ["Each mass is that of one parabolic band with as many electrons and the same conductivity or Seebeck coefficient. Those are of the electrons alone, and count the undoped crystal's own among them.", "The values without an axis are for grains of all orientations side by side.", "While one sign of carrier conducts, the coefficient depends on how the relaxation time changes with energy, and not on its length. The second set of values has scattering in proportion to the density of states, which in doped crystals missed measurements by more, nearly always falling short, and sometimes had the wrong sign.", "Doping only moves the Fermi level in the static crystal's bands, which is crude at 10²¹ per cm³. Phonon drag and polarons are left out, and whether the crystal can be so doped or so heated isn't calculated.", "The remaining notes are on the crystal's structure and ground state.", "Without spin–orbit coupling, the gap in r²SCAN+rVV10 of a compound of Pb, Bi or Po can be far wider than the real one, as it is in PbTe and Bi₂Te₃.", "With spin–orbit coupling a gap in r²SCAN+rVV10 is usually too narrow, so it needn't be nearer the real one than the gap without."], "caution": "Some of these results are doubtful; see the notes after them.", "structure": {"cell": {"a": 3.987, "c": 28.801}, "sites": [["Sc", "3a", 0, 0, 0], ["Bi", "3a", 0, 0, 0.2025], ["Se", "3a", 0, 0, 0.3784], ["Se", "3a", 0, 0, 0.6088], ["Se", "3a", 0, 0, 0.8137]], "relaxed_in": "r²SCAN+rVV10", "starting_structure": "a guess, made by putting other elements into a structure that a learned potential had relaxed, and scaling its cell"}, "values": {"net_doping_per_cm3": [1e+18, 1e+19, 1e+20, 1e+21], "seebeck_coefficient_microvolt_per_K": {"300 K": [-378, -185, -67, null], "600 K": [-471, -281, -126, null], "900 K": [-223, -336, -168, null]}, "seebeck_coefficient_with_scattering_by_density_of_states_microvolt_per_K": {"300 K": [-350, -154, -11, null], "600 K": [-414, -222, -63, null], "900 K": [-206, -270, -106, null]}, "seebeck_coefficient_by_axis_microvolt_per_K": {"a": {"300 K": [-383, -191, -74, null], "600 K": [-482, -292, -134, null], "900 K": [-306, -348, -174, null]}, "c": {"300 K": [-358, -161, 2, null], "600 K": [-407, -219, -31, null], "900 K": [142, -238, -80, null]}}, "conductivity_over_relaxation_time_1e18_per_ohm_m_s": {"300 K": [0.065, 0.63, 4.9, null], "600 K": [0.056, 0.54, 4.6, null], "900 K": [0.092, 0.49, 4.3, null]}, "conductivity_over_relaxation_time_by_axis_1e18_per_ohm_m_s": {"a": {"300 K": [0.078, 0.76, 6.7, null], "600 K": [0.071, 0.7, 6.4, null], "900 K": [0.11, 0.65, 6.1, null]}, "c": {"300 K": [0.04, 0.37, 1.4, null], "600 K": [0.026, 0.24, 1.1, null], "900 K": [0.051, 0.16, 0.88, null]}}, "undoped_seebeck_coefficient_microvolt_per_K": {"300 K": null, "600 K": null, "900 K": 48}, "undoped_seebeck_coefficient_with_scattering_by_density_of_states_microvolt_per_K": {"300 K": null, "600 K": null, "900 K": 17}, "undoped_seebeck_coefficient_by_axis_microvolt_per_K": {"a": {"300 K": -244, "600 K": null, "900 K": -65}, "c": {"300 K": 528, "600 K": 393, "900 K": 357}}, "undoped_conductivity_over_relaxation_time_1e18_per_ohm_m_s": {"300 K": 4.6e-06, "600 K": 0.0057, "900 K": 0.08}, "undoped_conductivity_over_relaxation_time_by_axis_1e18_per_ohm_m_s": {"a": {"300 K": 4.5e-06, "600 K": 0.0059, "900 K": 0.088}, "c": {"300 K": 4.8e-06, "600 K": 0.0052, "900 K": 0.065}}, "undoped_carriers_of_each_sign_per_cm3": {"300 K": 35000000000000.0, "600 K": 4.8e+16, "900 K": 7.6e+17}, "fermi_level_above_the_conduction_band_bottom_eV": {"300 K": [-0.06, 0.01, 0.15, null], "600 K": [-0.17, -0.04, 0.13, null], "900 K": [-0.28, -0.12, 0.1, null]}, "conductivity_mass_in_electron_masses": {"300 K": [0.43, 0.45, 0.57, null], "600 K": [0.51, 0.52, 0.61, null], "900 K": [0.58, 0.59, 0.65, null]}, "seebeck_mass_in_electron_masses": {"300 K": [0.41, 0.39, 0.49, null], "600 K": [0.43, 0.44, 0.52, null], "900 K": [0.47, 0.48, 0.52, null]}, "highest_power_factor_over_relaxation_time_1e10_W_per_m_K2_s": {"300 K": 2.4, "600 K": 7.4, "900 K": 12}, "doping_at_that_power_factor_per_cm3": {"300 K": 2e+20, "600 K": 1e+20, "900 K": 1e+20}, "seebeck_coefficient_at_that_power_factor_microvolt_per_K": {"300 K": -54, "600 K": -111, "900 K": -143}, "with_a_coefficient_of_at_least_100_microvolt_per_K": {"highest_power_factor_over_relaxation_time_1e10_W_per_m_K2_s": {"300 K": 2.2}, "doping_at_that_power_factor_per_cm3": {"300 K": 1e+19}, "seebeck_coefficient_at_that_power_factor_microvolt_per_K": {"300 K": -156}}, "gap_of_these_bands_eV": 0.65}, "ground_state": {"method": "r²SCAN+rVV10", "program": "dft", "energy_above_hull_meV_per_atom": 42, "magnetic_order": "none"}, "notes_on_the_results": {"notes": ["The bands are r²SCAN's, corrected by a fit to HSE06's own levels at 44 k-points. Near the edges the fit misses a point that is left out of it by about 2 meV, on average.", "The bands have a gap of 0.65 eV, against a gap of 0.54 eV in r²SCAN with spin–orbit coupling.", "Within 0.3 eV of their bottom, the conduction bands have minima at a point near k = (0.03, 0.01, 1.49) (one valley, in one spin–orbit branch). Here k is in the reciprocal axes of the conventional cell. Valleys with a barrier of under 15 meV between them count as one. Where the coupling parts the spins, a valley that is named for a point may lie beside it. Where two bands cross, the interpolation can make the crossing look like a valley.", "The sums count the calculated bands' states within 1.2 eV of the band edges, with BoltzTraP2's limit on the Fermi function's argument (fd._FD_XMAX) set to 60. For the second set, our script finds the mean squared velocity at each energy in bins of 0.005 meV, on up to eight randomly shifted k-meshes.", "BoltzTraP2 interpolated the bands from 629 k-points that symmetry leaves distinct, and misses further points near the edges by about 2 meV. The crystal's lattice planes lie up to 9.6 Å apart, so each k-point near a band edge was put on a line of 16 across the zone, at right angles to those planes. As a check, the sums were repeated with lines of half as many, and with a Fourier series that is smoother from one line to the next, each time with other random shifts. That changes the given tables of Seebeck coefficients and conductivities by 5% or less, with a coefficient's size taken as at least 86 μV/K and at most 500. Any that it changes by over 5%, or doesn't give, is null, as is an axis's coefficient wherever its conductivity is. So is any mass or power factor that rests on one, or itself changes by over 10%, or whose best doping isn't settled.", "The undoped crystal's own electrons and holes change the coefficient by 10 μV/K or more up to 10¹⁸ per cm³ at 900 K, and the second set's often at heavier doping and lower temperature too. Those values hang on the gap, and on giving electrons and holes the same relaxation time.", "The undoped values hang on the gap, and the coefficient above all on the assumption that electrons and holes have the same relaxation time. At 300 and 600 K they hold only for a perfect crystal, since a real one's defects can outnumber so few carriers.", "A Seebeck coefficient is also null where the Fermi level would lie over 0.5 eV beyond the gap, which wasn't calculated.", "The highest power factor is sought among the dopings of 10¹⁷ to 10²¹ per cm³ that give the coefficient the carriers' own sign, and leave the Fermi level within 0.5 eV of the gap. At 300 K its coefficient is under 100 μV/K in size, so the carriers' own conduction of heat would leave a poor thermoelectric."]}, "run_times": {"this_property": ["r²SCAN single point, 2 runs (5 atoms): 7 s (100 k-points) and 12 s (392 k-points) on 4 vCPUs (AMD EPYC).", "r²SCAN single point with band energies, 2 runs (5 atoms, 100 k-points): 6 s (bands at 13 k-points) and 10 s (bands at 60 k-points) on 4 vCPUs (AMD EPYC).", "r²SCAN+SOC single point with band energies, 3 runs (5 atoms, 100 k-points): from 12 s (bands at 48 k-points) to 15 s (bands at 55 k-points) on 16 vCPUs (AMD EPYC), summing to 40 s.", "r²SCAN+SOC single point with band energies, 2 runs (5 atoms, 100 k-points, bands at 8 k-points): 10 to 13 s each on 4 vCPUs (AMD EPYC).", "Gaussian-process model of a hybrid's correction to the bands, 3 runs: 1 s each on 4 vCPUs (Intel Xeon), summing to 3 s.", "HSE06+SOC single point with band energies, 2 runs (5 atoms, 49 k-points, light settings): 1.9 min (bands at 16 k-points) and 1.9 min (bands at 20 k-points) on 16 vCPUs (AMD EPYC).", "r²SCAN+SOC single point with band energies, 3 runs (5 atoms, 100 k-points, bands at 162 k-points): 22 to 23 s each on 16 vCPUs (Intel Xeon), summing to 67 s.", "BoltzTraP2, band interpolation and Boltzmann transport, 3 runs (5 atoms, 8 bands): from 30 s to 54 s (both of those: 629 irreducible k-points) on 4 vCPUs (Intel Xeon), summing to 2.0 min.", "BoltzTraP2, band interpolation and search for valleys (5 atoms, 8 bands, 149 irreducible k-points): 16 s on 4 vCPUs (Intel Xeon).", "Together these used 1.7 vCPU-hours."]}}